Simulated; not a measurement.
{"material": "amorphous SiO₂/largely crystalline HfO₂ with an oxide layer of 75% V and 25% Sr", "family": "dipole layers between amorphous silica and largely crystalline hafnia", "design": {"dopant": "V", "codopant": "Sr", "share": 25}, "added_cations_1e14_per_cm2": {"Sr": 1.81, "V": 5.44}, "method": "Learned potentials made this structure. NEP89 quenched the two films, and PET-MAD relaxed them, and then, with every mass set to 25 u, melted the middle of the stack at 5000 K, held it at 3200 K for 4.5 ps, cooled it to 1400 K in 9 ps and then to 100 K, and relaxed it. r²SCAN at 500 eV (PAW, Γ point, dipole correction) then relaxed it for up to 12 steps, towards 0.12 eV/Å. Atoms tagged 0 stayed where the potentials put them, and those tagged 2 moved as one body. The undoped stacks' and crystalline oxides' values were calculated beforehand in the DFT code, with the same PAW files. A threshold shift is the vacuum step of a blank, which is the same stack with a layer of HfO₂, less this stack's.", "check_against_measurements": "This method missed its check: for six elements, differences between mean shifts were 0.32 V off, where 0.25 was allowed and predicting no change gives 0.44. That supports a large change's direction, and not its size. The other quantities are unchecked. Measured with Sr alone, in other stacks: the most negative of five caps of unknown dose (Kirsch et al., Applied Physics Letters, 2008), whose shifts were 0.25 to 0.6 V in size (Sivasubramani et al., VLSI Symposium 2007). No measured shift was compared for V.", "limits": "There is no silicon channel, gate metal or fixed charge, and the layer was put at the interface by hand. The potentials have no explicit long-range electrostatics. PET-MAD's energies favour large dipoles more than r²SCAN's do, so it probably exaggerates differences between layers. The slab's free faces can set its gap. The melt's height is fixed by an assumed volume for each oxide, which the added thickness mostly repeats.", "note": "This is one small glass. Its step scatters from glass to glass by 0.6 to 1.2 V, depending on the layer, so only the mean of many is a prediction. A state's shares are as the DFT code divides it among the atoms, and another division would give other shares.", "zero_of_the_shifts": "The blank only adds HfO₂ to HfO₂, which should shift nothing, yet its vacuum step lies 0.26 ± 0.05 V from that of the stack with no layer, for an unknown cause. So the zero of these shifts is unsure by about that much, and those from the blank were mostly more negative than the measured ones.", "threshold_shift_of_all_cells_V": {"mean": -0.378, "standard_error": 0.071, "cells": 126, "mean_from_the_stack_with_no_layer": -0.111}, "r2SCAN": {"vacuum_step_hafnia_less_silica_eV": -0.407, "slab_gap_eV": 1.848, "highest_filled_state_shares": {"Si": 0.0, "O": 0.93, "Hf": 0.06, "V": 0.0, "Sr": 0.0}, "lowest_empty_state_shares": {"Si": 0.0, "O": 0.26, "Hf": 0.03, "V": 0.71, "Sr": 0.0}, "threshold_shift_V": -1.136, "largest_force_left_eV_per_angstrom": 0.136, "dopants": {"Sr": {"effective_coordination_number": 5.22, "oxygen_bond_angstrom": 2.523, "share_of_its_oxygens_on_Si": 0.33, "share_of_its_oxygens_on_Hf": 0.25}, "V": {"effective_coordination_number": 3.68, "oxygen_bond_angstrom": 1.706, "share_of_its_oxygens_on_Si": 0.05, "share_of_its_oxygens_on_Hf": 0.59}}, "Si_O_Si_bridges": 47, "oxygens_on_one_Si": 2, "O_O_bonds": 0}, "structure_from_the_learned_potentials": {"cell_angstrom": [10.5, 10.5, 30.0], "elements": "Si O Si Si Si O O O O Si O O Si O O O O O Si O O Si O O Si Si O Si O Si O O O O Si O O Si O Si O O O Si Si O Si Si Si O Si O O O Si O O O O O O O O Si O O O O O Si O O Hf O Hf O O O O O O Hf O O O Hf Hf O Hf O O Hf Hf Hf O O Hf O Hf O O Hf Hf Hf O Hf O O O Hf O O Hf Hf Hf O O O O O O Hf O O Hf O O O O O O O O O O Hf O O Hf Hf O O O O V O O V V O O O Sr V O O O O V O O O O O O V O O Sr", "tags": "0000100111000100000111001101100111011011100001101100001110011011110010002212121222122121222221112111211221222211221221211221112222211111121111111111111111111111111111111", "positions_angstrom": [[8.664, 9.329, 6.361], [10.185, 8.838, 6.3], [7.684, 6.596, 6.214], [7.259, 2.282, 8.64], [7.889, 8.847, 11.746], [2.057, 10.131, 6.282], [5.978, 1.662, 7.846], [2.702, 5.514, 11.365], [4.47, 7.392, 12.048], [2.785, 2.394, 9.192], [9.453, 3.037, 5.367], [3.985, 9.291, 7.757], [4.941, 5.082, 6.387], [10.187, 10.486, 9.571], [10.035, 4.465, 7.616], [1.264, 8.725, 8.345], [8.048, 9.364, 7.881], [1.68, 3.224, 8.413], [7.469, 8.053, 8.68], [3.677, 9.799, 12.652], [3.588, 7.297, 9.603], [2.095, 9.947, 12.308], [6.226, 5.941, 5.871], [8.746, 0.332, 5.75], [5.256, 4.351, 9.294], [3.969, 6.382, 10.898], [8.416, 2.32, 7.524], [9.19, 0.796, 10.558], [4.189, 3.162, 9.434], [5.539, 1.998, 6.3], [4.389, 0.881, 6.03], [0.336, 6.186, 12.495], [0.1, 8.04, 10.6], [7.891, 1.479, 9.883], [3.386, 0.126, 7.071], [2.208, 2.093, 10.663], [0.308, 4.845, 10.005], [2.026, 5.938, 6.234], [8.605, 10.295, 11.665], [4.866, 8.965, 11.914], [6.781, 3.719, 9.281], [6.88, 1.986, 5.377], [7.811, 8.13, 5.612], [4.512, 8.522, 9.058], [0.859, 4.606, 8.53], [10.031, 2.003, 11.287], [1.097, 2.164, 11.809], [1.22, 8.806, 6.724], [1.633, 5.167, 12.513], [5.184, 5.352, 10.558], [9.922, 4.499, 5.987], [8.8, 5.603, 5.592], [1.813, 5.718, 7.835], [5.887, 7.891, 8.539], [0.032, 7.767, 12.205], [1.038, 3.646, 12.473], [6.42, 9.052, 12.408], [4.932, 5.23, 7.99], [3.539, 5.602, 5.769], [1.974, 9.804, 10.68], [1.47, 0.891, 12.758], [0.9, 5.006, 5.471], [4.859, 9.451, 10.35], [0.76, 9.259, 9.758], [7.802, 8.136, 10.266], [8.953, 7.94, 12.599], [4.967, 3.49, 6.076], [1.839, 7.519, 5.981], [1.128, 8.75, 12.911], [8.409, 1.913, 5.953], [7.998, 6.759, 7.828], [3.024, 1.074, 8.315], [6.278, 5.244, 23.107], [7.39, 3.494, 22.817], [9.759, 0.006, 20.54], [10.111, 10.492, 22.619], [8.581, 3.379, 18.871], [7.721, 1.745, 24.631], [9.253, 6.405, 15.522], [4.912, 1.742, 24.583], [10.11, 3.487, 22.615], [3.614, 10.492, 24.206], [8.804, 8.434, 17.595], [2.142, 10.491, 22.814], [7.392, 10.496, 22.817], [10.147, 6.826, 20.443], [1.026, 1.741, 23.096], [9.166, 0.373, 16.204], [1.028, 8.742, 23.099], [2.47, 8.743, 24.629], [2.469, 1.744, 24.622], [8.866, 3.492, 24.204], [1.028, 5.24, 23.097], [9.924, 3.492, 20.514], [3.854, 4.341, 16.09], [6.381, 9.478, 16.839], [6.279, 8.746, 23.105], [9.281, 6.088, 18.546], [4.733, 6.833, 20.441], [6.156, 5.313, 20.925], [4.862, 10.494, 22.623], [5.063, 5.622, 16.977], [2.05, 8.988, 19.268], [8.865, 10.494, 24.206], [7.723, 5.243, 24.633], [7.138, 1.853, 19.291], [10.164, 1.743, 24.575], [4.912, 5.243, 24.582], [2.14, 6.992, 22.815], [6.276, 1.745, 23.106], [6.511, 7.033, 18.881], [0.706, 1.64, 20.881], [3.615, 6.991, 24.207], [3.612, 3.492, 24.206], [7.221, 8.912, 19.121], [10.109, 6.991, 22.615], [4.912, 8.741, 24.579], [0.775, 8.808, 20.979], [2.469, 5.242, 24.628], [6.067, 3.636, 19.03], [5.944, 0.056, 19.117], [8.868, 6.992, 24.207], [7.722, 8.748, 24.632], [3.352, 2.884, 19.361], [4.648, 3.818, 20.538], [3.502, 8.966, 17.817], [4.861, 6.992, 22.622], [10.164, 5.24, 24.572], [4.861, 3.492, 22.624], [2.141, 3.494, 22.81], [10.164, 8.737, 24.575], [0.966, 7.327, 18.86], [0.531, 8.826, 16.578], [0.379, 10.237, 18.784], [5.702, 1.794, 20.931], [4.644, 10.369, 20.583], [8.592, 1.723, 20.798], [7.39, 6.995, 22.822], [7.492, 5.168, 19.188], [10.392, 6.842, 17.096], [6.824, 0.754, 14.712], [6.038, 8.743, 20.918], [1.571, 3.094, 15.266], [4.74, 7.276, 15.983], [8.099, 5.134, 15.174], [2.821, 0.379, 19.89], [4.04, 9.837, 15.339], [1.949, 1.965, 19.164], [9.851, 9.747, 17.355], [8.456, 0.166, 18.807], [2.35, 5.375, 13.938], [8.772, 8.606, 20.39], [8.99, 4.611, 11.462], [7.271, 0.448, 16.192], [1.872, 1.496, 17.617], [3.554, 8.513, 20.499], [0.699, 5.207, 20.995], [7.562, 5.292, 13.615], [2.245, 4.532, 15.5], [6.944, 1.781, 17.156], [4.28, 5.819, 18.719], [3.578, 5.355, 21.08], [8.933, 3.714, 15.175], [8.715, 5.238, 20.769], [6.987, 5.163, 16.691], [4.622, 8.95, 16.5], [0.72, 3.266, 19.004], [1.211, 5.402, 16.587], [10.202, 2.718, 16.884]]}, "structure_after_r2SCAN": {"cell_angstrom": [10.5, 10.5, 30.0], "elements": "Si O Si Si Si O O O O Si O O Si O O O O O Si O O Si O O Si Si O Si O Si O O O O Si O O Si O Si O O O Si Si O Si Si Si O Si O O O Si O O O O O O O O Si O O O O O Si O O Hf O Hf O O O O O O Hf O O O Hf Hf O Hf O O Hf Hf Hf O O Hf O Hf O O Hf Hf Hf O Hf O O O Hf O O Hf Hf Hf O O O O O O Hf O O Hf O O O O O O O O O O Hf O O Hf Hf O O O O V O O V V O O O Sr V O O O O V O O O O O O V O O Sr", "tags": "0000100111000100000111001101100111011011100001101100001110011011110010002212121222122121222221112111211221222211221221211221112222211111121111111111111111111111111111111", "positions_angstrom": [[8.664, 9.329, 6.361], [10.185, 8.838, 6.3], [7.684, 6.596, 6.214], [7.259, 2.282, 8.64], [7.929, 8.808, 11.744], [2.057, 10.131, 6.282], [5.978, 1.662, 7.846], [2.726, 5.466, 11.318], [4.426, 7.39, 12.051], [2.788, 2.395, 9.194], [9.453, 3.037, 5.367], [3.985, 9.291, 7.757], [4.941, 5.082, 6.387], [10.193, 10.448, 9.561], [10.035, 4.465, 7.616], [1.264, 8.725, 8.345], [8.048, 9.364, 7.881], [1.68, 3.224, 8.413], [7.469, 8.053, 8.68], [3.69, 9.811, 12.669], [3.59, 7.29, 9.589], [2.11, 9.928, 12.309], [6.226, 5.941, 5.871], [8.746, 0.332, 5.75], [5.26, 4.357, 9.296], [3.969, 6.378, 10.886], [8.416, 2.32, 7.524], [9.203, 0.77, 10.545], [4.191, 3.168, 9.428], [5.539, 1.998, 6.3], [4.389, 0.881, 6.03], [0.47, 6.167, 12.546], [0.146, 7.996, 10.614], [7.905, 1.468, 9.872], [3.386, 0.126, 7.071], [2.237, 2.074, 10.668], [0.335, 4.858, 9.998], [2.026, 5.938, 6.234], [8.636, 10.256, 11.642], [4.876, 8.952, 11.938], [6.78, 3.717, 9.264], [6.88, 1.986, 5.377], [7.811, 8.13, 5.612], [4.512, 8.522, 9.058], [0.859, 4.606, 8.53], [10.062, 1.976, 11.249], [1.116, 2.136, 11.806], [1.22, 8.806, 6.724], [1.732, 5.111, 12.536], [5.21, 5.368, 10.552], [9.922, 4.499, 5.987], [8.8, 5.603, 5.592], [1.813, 5.718, 7.835], [5.887, 7.891, 8.539], [0.087, 7.716, 12.219], [1.056, 3.62, 12.462], [6.448, 8.994, 12.366], [4.932, 5.23, 7.99], [3.539, 5.602, 5.769], [1.989, 9.784, 10.682], [1.457, 0.859, 12.751], [0.9, 5.006, 5.471], [4.849, 9.434, 10.364], [0.771, 9.23, 9.771], [7.834, 8.112, 10.253], [8.993, 7.879, 12.587], [4.967, 3.49, 6.076], [1.839, 7.519, 5.981], [1.153, 8.736, 12.918], [8.409, 1.913, 5.953], [7.998, 6.759, 7.828], [3.024, 1.074, 8.315], [7.451, 4.428, 22.936], [8.563, 2.678, 22.645], [10.968, -0.783, 20.374], [11.284, 9.675, 22.448], [9.726, 2.597, 18.692], [8.894, 0.929, 24.459], [10.251, 5.637, 15.402], [6.085, 0.925, 24.411], [11.283, 2.671, 22.443], [4.787, 9.675, 24.034], [9.914, 7.669, 17.418], [3.315, 9.674, 22.642], [8.565, 9.68, 22.646], [11.318, 6.017, 20.278], [2.2, 0.925, 22.924], [10.32, -0.374, 16.034], [2.201, 7.925, 22.927], [3.643, 7.926, 24.457], [3.642, 0.928, 24.45], [10.039, 2.675, 24.032], [2.201, 4.424, 22.925], [11.077, 2.693, 20.345], [4.753, 3.984, 15.601], [7.484, 8.814, 16.562], [7.452, 7.929, 22.934], [10.373, 5.35, 18.409], [5.903, 6.036, 20.23], [7.298, 4.486, 20.746], [6.035, 9.678, 22.451], [6.063, 4.985, 16.713], [3.234, 8.183, 19.038], [10.038, 9.677, 24.034], [8.896, 4.426, 24.461], [8.312, 1.05, 19.111], [11.337, 0.926, 24.404], [6.086, 4.426, 24.41], [3.313, 6.175, 22.643], [7.449, 0.928, 22.934], [7.664, 6.246, 18.774], [1.897, 0.817, 20.711], [4.788, 6.174, 24.035], [4.785, 2.675, 24.034], [8.407, 8.107, 18.999], [11.282, 6.174, 22.444], [6.085, 7.925, 24.407], [1.973, 8.007, 20.783], [3.642, 4.425, 24.456], [7.186, 2.816, 18.883], [7.12, -0.759, 18.936], [10.041, 6.175, 24.035], [8.895, 7.931, 24.461], [4.497, 2.089, 19.188], [5.821, 2.946, 20.408], [4.593, 8.312, 17.485], [6.034, 6.176, 22.45], [11.337, 4.423, 24.4], [6.034, 2.675, 22.452], [3.314, 2.677, 22.639], [11.337, 7.92, 24.403], [2.09, 6.551, 18.648], [1.62, 8.051, 16.378], [1.571, 9.466, 18.584], [6.884, 0.958, 20.764], [5.82, 9.565, 20.407], [9.769, 0.92, 20.615], [8.563, 6.179, 22.651], [8.611, 4.362, 19.033], [11.437, 6.105, 16.961], [8.007, 0.12, 14.494], [7.211, 7.959, 20.763], [2.601, 2.538, 14.806], [5.971, 6.636, 15.704], [9.052, 4.394, 15.179], [4.002, -0.429, 19.667], [5.187, 9.115, 14.96], [3.12, 1.144, 18.947], [10.977, 9.0, 17.192], [9.647, -0.633, 18.623], [2.616, 5.18, 13.884], [9.956, 7.825, 20.238], [9.08, 4.481, 11.462], [8.425, -0.254, 15.973], [3.071, 0.752, 17.371], [4.744, 7.721, 20.251], [1.869, 4.4, 20.802], [8.245, 4.63, 13.74], [3.078, 4.026, 15.185], [8.111, 1.043, 16.985], [5.272, 5.404, 18.367], [4.753, 4.526, 20.748], [9.86, 2.967, 15.093], [9.877, 4.425, 20.599], [8.007, 4.412, 16.685], [5.748, 8.299, 16.194], [1.853, 2.406, 18.824], [2.099, 4.467, 16.534], [11.405, 2.01, 16.652]]}, "run_times": ["melt and quench of 2 cells with the learned potential PET-MAD, 64 runs (169 atoms): 2,301 to 7,429 s each on 4 vCPUs (AMD EPYC, Intel Xeon).", "r²SCAN relaxation, 128 runs (169 atoms): 111 to 795 s each on 16 vCPUs (AMD EPYC, Intel Xeon).", "HSE06 single point, 4 runs (169 atoms): 723 to 1,147 s each on 16 vCPUs (AMD EPYC, Intel Xeon)."]}